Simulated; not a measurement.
{"formula": "V4AuGaC2", "space_group": "P-6m2", "property": "electric field gradients and quadrupole couplings", "method": {"name": "r²SCAN", "program": "dft", "known_error": "These runs use's own PAW data, which differ from the ground state's."}, "notes": ["The gradients are for atoms at rest. Vzz is the tensor's principal value of largest size. A coupling is the size of eQVzz/h, for the isotope's tabulated quadrupole moment Q (Stone, IAEA, INDC(NDS)-0833, 2021). A site's number counts its element's sites in the structure's order.", "Spin–orbit coupling is left out, which can move the gradients at and beside Au. In our tests it moved some heavy elements' by next to nothing, and Bi's in Bi₂Se₃ by over half."], "caution": "Some of these results are doubtful; see the notes after them.", "values": {"sites": {"V1": {"Vzz_1e21_V_per_m2": 0.92, "asymmetry": 0.0, "isotope": "51V", "quadrupole_coupling_size_MHz": 1.15, "highest_NQR_line_MHz": 0.247}, "V2": {"Vzz_1e21_V_per_m2": 2.35, "asymmetry": 0.0, "isotope": "51V", "quadrupole_coupling_size_MHz": 2.96, "highest_NQR_line_MHz": 0.634}, "Au": {"Vzz_1e21_V_per_m2": -19.6, "asymmetry": 0.0, "Vzz_axis": "along c", "isotope": "197Au", "quadrupole_coupling_size_MHz": 259, "highest_NQR_line_MHz": 130}, "Ga": {"Vzz_1e21_V_per_m2": -13.7, "asymmetry": 0.0, "isotope": "69Ga", "quadrupole_coupling_size_MHz": 56.5, "highest_NQR_line_MHz": 28.2}, "C": {"Vzz_1e21_V_per_m2": 0.08, "asymmetry": 0.0}}}, "structure": {"cell": {"a": 2.928, "c": 13.006}, "sites": [["V", "2g", 0, 0, 0.3385], ["V", "2h", "1/3", "2/3", 0.1724], ["Au", "1a", 0, 0, 0], ["Ga", "1d", "1/3", "2/3", 0.5], ["C", "2i", "2/3", "1/3", 0.2542]], "relaxed_in": "r²SCAN", "starting_structure": "a calculated one from the Open Quantum Materials Database"}, "ground_state": {"method": "r²SCAN", "program": "dft", "energy_above_hull_meV_per_atom": 1, "magnetic_order": "none"}, "notes_on_the_results": {"notes": ["By Löwdin's projections in the DFT code, Au's d orbitals hold 9.60 electrons, and dxy + dx²−y² − (dxz + dyz)/2 − dz² is +0.07, with z along the axis of Vzz. These counts move charge from anions to cations, so they compare only between sites with like neighbours, and to about 0.03 electron. A positive imbalance makes Vzz more positive, but uneven p orbitals, which aren't counted, often outweigh it.", "The gradient at Au is less sure than the known error says. Those of linear gold(I) were 11 to 38% too small, and those of square-planar gold(III) up to 1.9 mm/s off, most of all where the measured one is near zero.", "At V1, V2, Ga and C, a coarser mesh of k-points may change the gradient by up to a quarter, or by 0.04 × 10²¹ V/m² where it is small."]}, "run_times": {"this_property": ["r²SCAN single point with electric field gradients (8 atoms, 5,488 k-points): 1.7 min on 4 vCPUs (Intel Xeon).", "r²SCAN single point with electric field gradients on a coarser k-mesh as a check (8 atoms, 2,420 k-points): 22 s on 4 vCPUs (Intel Xeon).", "r²SCAN single point (8 atoms, 1,156 k-points): 26 s on 4 vCPUs (AMD EPYC).", "Together these used 9.9 vCPU-minutes."]}}